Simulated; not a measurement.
{"formula": "BaSnO3", "space_group": "Pm-3m", "property": "Mössbauer parameters", "of": {"nucleus": "119Sn"}, "method": {"name": "r²SCAN", "program": "dft", "known_error": "In our tests its isomer shifts missed 27 measured ones by 0.12 mm/s on average, and its splittings were typically a quarter off, and too large for tin(II)."}, "notes": ["The parameters are for atoms at rest. Velocities are for the γ ray of 23.87 keV.", "The isomer shift is against CaSnO₃ or SnO₂, from the density at the nucleus by a straight line that is fitted to the measured shifts of 27 sites. How well it ranks similar crystals hasn't been tested.", "The values leave out spin–orbit coupling.", "The remaining notes are on the crystal's structure and ground state.", "The gap of an oxide of Zn, Cd, In or tetravalent Sn in r²SCAN is often half the real one."], "structure": {"cell": {"a": 4.131}, "sites": [["Ba", "1a", 0, 0, 0], ["Sn", "1b", 0.5, 0.5, 0.5], ["O", "3c", 0, 0.5, 0.5]], "relaxed_in": "r²SCAN", "starting_structure": "a calculated one from the Open Quantum Materials Database"}, "values": {"sites": {"Sn": {"isomer_shift_mm_per_s": 0.02, "quadrupole_splitting_mm_per_s": 0}}}, "ground_state": {"method": "r²SCAN", "program": "dft", "energy_above_hull_meV_per_atom": 0, "magnetic_order": "none"}, "notes_on_the_results": {"notes": ["By Löwdin's projections, Sn's valence shell holds 0.74 s and 1.50 p electrons. These counts move charge from anions to cations, so they compare only between sites with like neighbours, and to about 0.03 electron. In a few test crystals an s electron was worth about +3.6 mm/s of shift, and a p electron −0.4.", "The remaining notes are on the crystal's structure and ground state.", "The crystal's relaxation began in space group Imma with 10 atoms in the primitive cell, and ended within 0.03 Å of the higher symmetry of space group Pm-3m."]}, "run_times": {"this_property": ["r²SCAN single point with electric field gradients (5 atoms, 9×9×9 k-mesh): 3 s on 4 vCPUs (AMD EPYC).", "r²SCAN single point (5 atoms, 9×9×9 k-mesh): 3 s on 4 vCPUs (AMD EPYC).", "Together these used 24 vCPU-seconds."]}}